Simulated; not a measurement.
{"formula": "PuSnCl5", "space_group": "P2_1/m", "property": "refractive index and optical absorption", "method": {"name": "r²SCAN+rVV10 by independent particles, moved to HSE06's gap, without excitons, local fields, phonons or spin–orbit coupling", "program": "dft", "known_error": "We have no test on magnets, and in our tests on 54 other crystals with direct gaps over 1.2 eV, it missed the refractive index measured below the gap by 3% on average."}, "notes": ["Spin–orbit coupling, which is left out, splits a partly filled f shell, and may change the gap and this spectrum markedly.", "The onsets share the error of HSE06's gap. We have no test on such magnets, and in our tests on four magnetic dioxides of actinides HSE06 missed the measured gap by 0.3 eV on average.", "Coordinates of k are in the reciprocal axes of the conventional cell.", "The remaining notes are on the crystal's structure and ground state.", "A partly filled 5f shell has several states in r²SCAN, and a calculation can end in one that is up to 0.1 eV per atom above the lowest, with another gap and another ranking of the magnetic orders.", "r²SCAN puts the filled 5f levels of plutonium too high and the empty ones too low, so the real gap may be much wider than r²SCAN's, as it was by 1.5 to 2 eV in our tests of three dioxides.", "With spin–orbit coupling a gap in r²SCAN+rVV10 is usually too narrow, so it needn't be nearer the real one than the gap without.", "r²SCAN+rVV10 can choose the wrong magnetic order, or give one to a crystal that really has none."], "caution": "Some of these results are doubtful; see the notes after them.", "values": {"refractive_index_at_long_wavelengths": 1.93, "electronic_permittivity": 3.72, "refractive_index_at_589_nm": 1.97, "refractive_index_at_589_nm_by_polarisation": {"at 32° from a": 1.92, "at 31° from c": 1.99, "along b": 2.01}, "birefringence_at_long_wavelengths": 0.077, "birefringence_at_589_nm": 0.089, "abbe_number": 28, "onset_of_direct_absorption_at_1_per_μm_eV": 3.22, "onset_above_band_gap_eV": 0.01, "onset_of_direct_absorption_at_10_per_μm_eV": 5.83, "direct_absorption_at_589_nm_per_μm": 0, "efficiency_of_an_ideal_solar_cell_0.5_μm_thick_by_direct_absorption_percent": 2.4}, "structure": {"cell": {"a": 7.194, "b": 4.28, "c": 12.416, "beta": 88.66}, "sites": [["Pu", "2e", 0.0647, 0.25, 0.1567], ["Sn", "2e", 0.5704, 0.25, 0.6454], ["Cl", "2e", 0.1502, 0.25, 0.7785], ["Cl", "2e", 0.143, 0.25, 0.3734], ["Cl", "2e", 0.4396, 0.25, 0.1675], ["Cl", "2e", 0.6519, 0.25, 0.4303], ["Cl", "2e", 0.8186, 0.25, 0.9791]], "relaxed_in": "r²SCAN+rVV10", "starting_structure": "a calculated one from the Alexandria database"}, "ground_state": {"method": "r²SCAN+rVV10", "program": "dft", "energy_above_hull_meV_per_atom": 76, "magnetic_order": "ferromagnetic", "kind_of_order_is_decided_in_this_method": false}, "notes_on_the_results": {"notes": ["Every transition is moved up by 2.35 eV, which makes the least direct gap 3.22 eV, as in HSE06. That is also its band gap, to within 0.02 eV.", "The transition across r²SCAN+rVV10's least direct gap, at a point near k = (0.5, 0.46, 0.5), is forbidden or nearly so: its Kane energy 2|p|²/m is under 0.01 eV. No transition at that point up to 3.0 eV higher has a mean Kane energy of 1 eV.", "Some polarisation reaches 1 per μm at 3.22 eV, and at 4.31 eV all of them do, a spread of 1.09 eV. The first polarisation lies along b and the last at 32° from a, 90° apart. In between, the strongest absorption falls back to 0.88 per μm, at 3.91 eV.", "Up to 10 eV, the mean ε₂, smoothed by 0.1 eV, has peaks of 0.40 at 3.5 eV, 0.64 at 5.3 eV and 7.2 at 7.9 eV.", "The shift exceeds the gap that it corrects, so the strength of the absorption near the edge is uncertain. Where that absorption is strong, the index is uncertain too, even at long wavelengths. In a magnet one shift for all transitions is crude, and those within an ion's own shell, which colour many such crystals, are missing. Local fields would lower the index and the absorption most for light polarised perpendicular to its layers. In our tests on four layered semiconductors, that index less the one within the layers was 0.2 to 0.6 too high, so a large birefringence may be half the real one, and a small one many times too small or of the wrong sign. With Pu, spin–orbit coupling could lower the edge by anything from almost nothing to about 1.2 eV, and no value from this spectrum is corrected for that. If p, d or f levels of Pu form a band edge, spin–orbit coupling mixes them, which can brighten a weak or forbidden transition, though not one that parity forbids, and can shrink the spread between polarisations. r²SCAN+rVV10 misplaces the f levels of Pu, so the transitions from or to them are unreliable.", "The remaining notes are on the crystal's structure and ground state.", "The ground state's moments on plutonium are the spins alone, without the orbital moments that spin–orbit coupling brings. The real moments on plutonium, and their order, may be quite different, or they may vanish.", "The magnetic order is undecided, since the lowest states are too close to rank with confidence."]}, "run_times": {"this_property": ["HSE06 single point with band energies, 2 runs (14 atoms, 30 k-points, bands at 7 k-points, spin-polarised): 11 to 30 min each on 16 vCPUs (Intel Xeon).", "PBEsol+U single point, 2 runs (14 atoms, 6 k-points, spin-polarised): 26 to 27 s each on 4 vCPUs (Intel Xeon).", "PBEsol+U search for the lowest filling of the orbitals (14 atoms, 6 k-points, spin-polarised, light settings): 2.8 min on 4 vCPUs (Intel Xeon).", "r²SCAN+rVV10 single point with independent-particle optics, 2 runs (14 atoms, 112 k-points, spin-polarised): 1.8 min (1 k-point for the optics, 46 empty bands) and 12 min (93 empty bands, k·p interpolation between the k-points) on 16 vCPUs (Intel Xeon).", "Together these used 15 vCPU-hours."]}}